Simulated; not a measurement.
{"formula": "MgGaON", "space_group": "Pca2_1", "property": "spontaneous polarisation and its reversal", "method": {"name": "r²SCAN, by the Berry phase along a path from a relaxed non-polar structure, at 0 K", "program": "The DFT code, with our own scripts for that structure, the path, the branch and the barrier", "known_error": "In our tests on 22 ferroelectric phases, the polarisation at 0 K was typically 28% from the one measured at finite temperature and usually too high, by half or more in all five with barriers under 5 meV per atom. At worst it was 6.6 times the measured one in SrBi₂Ta₂O₉ and 3.5 times in Sn₂P₂S₆, or 1.9 and 2.3 times other published values, which we took up only after seeing those misses. No measurement tests the barrier or the field."}, "notes": ["The polarisation is the change from the reference, a non-polar structure halfway to the reversed crystal, on the one branch that the Berry phase follows over 7 points of a path from there to the crystal, which are interpolated and not relaxed. It is the charge that this route carries, and one that moves other atoms, or turns whole molecules, can give another size or the opposite sign.", "The reference was relaxed with its symmetry held, and is given with its own axes, origin and order of sites.", "The shifts of the crystal's sites run from the reference to the crystal, and are measured from the mean of the O atoms.", "The reference is the top of the path. Another route could be easier.", "The ideal field comes from the path's steepest slope of the energy against the polarisation, with the whole crystal turning over at once. Real crystals switch at far lower fields, by moving the walls between domains, if they don't break down first.", "Of six far references that were found, DFT was given only the two that a learned potential, PET-OMat, chose after relaxing each itself. No value here is the potential's.", "The remaining notes are on the crystal's structure and ground state.", "The gap in r²SCAN is typically 20 to 30% too narrow, by our tests."], "caution": "Some of these results are doubtful; see the notes after them.", "structure": {"cell": {"a": 5.605, "b": 6.443, "c": 5.193}, "sites": [["Mg", "4a", 0.0857, 0.1283, 0], ["Ga", "4a", 0.0879, 0.6137, 0.007], ["O", "4a", 0.0744, 0.131, 0.6138], ["N", "4a", 0.0921, 0.6186, 0.6375]], "relaxed_in": "r²SCAN", "starting_structure": "a calculated one from the Open Quantum Materials Database"}, "values": {"spontaneous_polarisation_μC_per_cm2": 111, "switching_barrier_upper_bound_meV_per_atom": 111, "polar_well_depth_upper_bound_meV_per_atom": 111, "ideal_switching_field_upper_bound_MV_per_cm": 36.6, "its_components_along_the_axes_μC_per_cm2": {"c": -111}, "quanta_between_branches_μC_per_cm2": {"c": 44.4}, "shifts_along_the_polarisation_Å": {"Mg": 0.59, "Ga": 0.55, "O": 0.0, "N": -0.12}, "reference_band_gap_eV": 1.95, "reference_energy_above_the_crystal_meV_per_atom": 111, "reference_structure": {"space_group": "Pbcm", "cell": {"a": 6.91, "b": 5.952, "c": 4.301}, "sites": [["Mg", "4d", 0.1275, 0.0829, 0.25], ["Ga", "4d", 0.382, 0.5842, 0.25], ["O", "4d", 0.1282, 0.4211, 0.25], ["N", "4d", 0.3805, 0.9097, 0.25]]}}, "ground_state": {"method": "r²SCAN", "program": "dft", "energy_above_hull_meV_per_atom": 131, "magnetic_order": "none"}, "notes_on_the_results": {"notes": ["The path has a gap at every point that was calculated.", "The search went on to far references, which take a large shear, or a shift of over 1.2 Å for some atom or 0.56 Å as a root mean square. Their paths' values are printed only for comparison, since a real crystal may well not switch by so long a route.", "A far one, in space group P4/nmm, lies 133 meV per atom above the crystal. Its unrelaxed path's barrier is 260 meV per atom, and it carries 111 μC/cm².", "A far one, in space group Pmma, lies 390 meV per atom above the crystal. Its unrelaxed path's barrier is 390 meV per atom, and it carries 111 μC/cm²."]}, "run_times": {"this_property": ["r²SCAN relaxation, 6 runs (16 atoms): from 7 s (54 k-points, 2 steps) to 20 s (48 k-points, 11 steps) on 4 vCPUs (AMD EPYC), summing to 86 s.", "r²SCAN single point, 4 runs: from 6 s (8 atoms, 486 k-points) to 19 s (16 atoms, 210 k-points) on 4 vCPUs (AMD EPYC), summing to 54 s.", "r²SCAN single point with band energies, 2 runs (16 atoms): 7 s (54 k-points, bands at 87 k-points) and 11 s (48 k-points, bands at 88 k-points) on 16 vCPUs (AMD EPYC).", "r²SCAN single point with band energies, 5 runs: from 4 s (8 atoms, 128 k-points, bands at 28 k-points) to 14 s (16 atoms, 54 k-points, bands at 20 k-points) on 4 vCPUs (AMD EPYC), summing to 42 s.", "r²SCAN single point with Berry-phase polarisation, 19 runs (16 atoms): from 22 s (144 k-points) to 77 s (240 k-points) on 4 vCPUs (AMD EPYC), summing to 18 min.", "r²SCAN single point with Berry-phase polarisation, 9 runs (16 atoms, 240 k-points): 27 to 35 s each on 16 vCPUs (AMD EPYC), summing to 4.6 min.", "The learned potential PET-OMat, screening of polarisation-switching paths (16 atoms, 6 paths): 3.4 min on 4 vCPUs (AMD EPYC).", "Together these used 2.9 vCPU-hours."]}}